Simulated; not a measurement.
{"formula": "Tl2CeUO6", "space_group": "Fm-3m", "property": "Bader charges", "method": {"name": "r²SCAN, with Bader's analysis of the density", "program": "our DFT code", "known_error": "In our tests on over 100 crystals, our DFT code's and VASP's mean charges of an element differed by 0.01 e in the median, and by about 0.3 e at most, in perchlorates, where our DFT code's match a calculation with all the electrons."}, "notes": ["A Bader charge is not an oxidation state: in a salt it's usually smaller, and in an alloy it also counts how the atoms share the space.", "Our own script averages the atoms' charges, and gives any maximum of the density on a bond between two like atoms of a non-metal or metalloid to those atoms.", "The values leave out spin–orbit coupling.", "The remaining notes are on the crystal's structure and ground state.", "Where empty 5f levels set the gap, that in r²SCAN can be far narrower than a hybrid functional's, and we haven't tested it against measurement.", "With spin–orbit coupling a gap in r²SCAN is usually too narrow, so it needn't be nearer the real one than the gap without."], "structure": {"cell": {"a": 8.7}, "sites": [["Tl", "8c", 0.25, 0.25, 0.25], ["Ce", "4a", 0, 0, 0], ["U", "4b", 0.5, 0.5, 0.5], ["O", "24e", 0.2599, 0, 0]], "relaxed_in": "r²SCAN", "starting_structure": "a calculated one from the Alexandria database"}, "values": {"mean_charges_e": {"Tl": 0.76, "Ce": 2.4, "U": 2.99, "O": -1.15}, "mean_basin_volumes_Å3": {"Tl": 25.5, "Ce": 15.6, "U": 13.9, "O": 14.0}}, "ground_state": {"method": "r²SCAN", "program": "our DFT code", "energy_above_hull_meV_per_atom": 53, "magnetic_order": "none"}, "run_times": {"this_property": ["Our DFT code, r²SCAN single point with Bader charges (10 atoms, 6×6×6 k-mesh): 21 s on 4 vCPUs (Intel Xeon)."]}}